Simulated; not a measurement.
{"formula": "CaGaSnH", "space_group": "P3m1", "property": "spin–orbit splittings at the band edges", "method": {"name": "r²SCAN with spin–orbit coupling", "program": "dft", "known_error": "In our tests on 11 semiconductors with no atom heavier than tellurium, r²SCAN's split-off energies were typically 5% under the measured ones (in Carrier and Wei, arXiv:cond-mat/0403409), while its gaps are usually too narrow, and its spin splittings have had only one test against measurement (Sakano et al., arXiv:1205.3005)."}, "notes": ["The bands, and so the gap, were made self-consistent with spin–orbit coupling, with no atom moved.", "The remaining notes are on the crystal's structure and ground state.", "With spin–orbit coupling a gap in r²SCAN is usually too narrow, so it needn't be nearer the real one than the gap without."], "structure": {"cell": {"a": 4.35, "c": 4.953}, "sites": [["Ca", "1a", 0, 0, 0], ["Ga", "1b", "1/3", "2/3", 0.387], ["Sn", "1c", "2/3", "1/3", 0.5513], ["H", "1b", "1/3", "2/3", 0.0438]], "relaxed_in": "r²SCAN", "starting_structure": "a calculated one from the Materials Project"}, "values": {"r²SCAN_gap_without_the_coupling_eV": 0.5, "r²SCAN_gap_with_the_coupling_eV": 0.35, "valence_top_at": "A", "conduction_bottom_at": "K", "valence_spin_splitting_meV": 0, "valence_spin_splitting_coefficient_α_eV_Å": "under 0.05", "conduction_spin_splitting_meV": 15}, "ground_state": {"method": "r²SCAN", "program": "dft", "energy_above_hull_meV_per_atom": 24, "magnetic_order": "none"}, "notes_on_the_results": {"notes": ["Without the coupling, neither edge is a threefold level that lies clear of the other bands, so no split-off energy is given.", "Spins at the valence edge: the band's two branches lie within 1 meV of each other. Near A they have no splitting that is linear in k, or one with a coefficient under 0.05 eV Å. The fit gives about 0.006, which is too small to be resolved here.", "Spins at the conduction edge: the band's two branches lie 15 meV apart, with their spins along [0 0 1]. The edge is a valley away from the k-points at which time reversal makes them meet, so it has no linear coefficient.", "The remaining notes are on the crystal's structure and ground state.", "At its size, the gap in r²SCAN is typically 20 to 40% too narrow, by our tests, and can be under half the real one."]}, "run_times": {"this_property": ["r²SCAN+SOC single point with band energies (4 atoms, 180 k-points, with a search for the band edges over many further k-points): 9 s on 16 vCPUs (AMD EPYC)."]}}